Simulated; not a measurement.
{"formula": "Cu2GaAlTe4", "space_group": "I-4", "property": "point defect", "of": {"defect": "Al on Ga's site"}, "method": {"name": "DD-RSH-CAM supercell at one k-point, with the atoms held where r²SCAN+rVV10 left them after a search in PBEsol, and corrected for its size", "program": "VASP 6.6.1, with our DFT code for the band gap and the permittivities, and pydefect 0.10.1 for the correction", "known_error": "This sort of defect wasn't checked systematically, but donors' levels deeper than 0.1 eV were 0.4 eV from measured ones on average, and anion vacancies' 0.2 eV."}, "notes": ["Charges from +2 to −2 were calculated, in a supercell of 48 atoms whose images lie 11.2 Å apart. There, at one mean-value k-point, away from Γ, VASP relaxed 13 defect structures with PBEsol, and then, with r²SCAN+rVV10, the best at each charge that the defect held. A relaxation stops, often at its first step in the second functional, once it is predicted to gain under 4 meV more in the first or 8 meV in the second, and that gain is counted. One that runs out of steps may have up to 50 meV left. The size correction (after Kumagai and Oba) uses a static permittivity of 11.4 to 12.0 by axis.", "An electron that might trap itself beside it wasn't sought. Only the nearest neighbours are listed, so longer bonds may be left out.", "The remaining notes are on the crystal's structure and ground state.", "r²SCAN+rVV10 puts Cu's and Ag's filled d levels too high, so such a compound's gap is typically 0.6 to 1.1 eV too narrow, and can close.", "With spin–orbit coupling a gap in r²SCAN+rVV10 is usually too narrow, so it needn't be nearer the real one than the gap without."], "structure": {"cell": {"a": 6.009, "c": 11.95}, "sites": [["Cu", "2a", 0, 0, 0], ["Cu", "2c", 0, 0.5, 0.25], ["Ga", "2b", 0, 0, 0.5], ["Al", "2d", 0, 0.5, 0.75], ["Te", "8g", 0.2395, 0.2497, 0.1253]], "relaxed_in": "r²SCAN+rVV10", "starting_structure": "a calculated one from the Open Quantum Materials Database"}, "values": {"host_band_gap_eV": 1.9, "stable_charges": [0], "transition_levels": []}, "ground_state": {"method": "r²SCAN+rVV10", "program": "our DFT code", "energy_above_hull_meV_per_atom": 1, "magnetic_order": "none"}, "notes_on_the_results": {"notes": ["VASP then ran DD-RSH-CAM on one of the defect's structures and on the perfect cell, with the atoms held. Those are the states that were stable in r²SCAN or might become so, and the hybrid hasn't tested any other charge. The valence-band top is the perfect cell's highest level, moved by r²SCAN's step from its k-point to the true top, and the gap of 1.9 eV is DD-RSH-CAM's by our DFT code. These values leave out spin–orbit coupling, which narrows the ground state's gap by 0.16 eV. DD-RSH-CAM's share of exact exchange falls from 100% at short range to 10% at long range, which is the inverse of the crystal's electronic permittivity, and is half way between at 0.4 Å. In our tests DD-RSH-CAM gives Cu₂O its measured gap, but makes those of CuCl, CuBr and CuI 0.5 to 0.8 eV too wide.", "The defect is neutral at every Fermi level, with no level found in the gap. No positive state was found to be stable in the gap. No negative state was found to be stable in the gap.", "Counting from the valence-band top, the study from r²SCAN+rVV10's energies, in HSE06's gap of 1.6 eV, has no level in the gap.", "At a charge of 0, it has 4 Te at 2.63 Å, where Ga had 4 Te at 2.64 Å."]}, "run_times": {"this_property": ["Our DFT code, r²SCAN DFPT permittivity and Born charges with their ground state (8 atoms, 5×5×5 k-mesh, 8×8×8 k-mesh for the density and further k-points of its own for the field's response): 97 s on 16 vCPUs (Intel Xeon).", "Our DFT code, RPA@r²SCAN dielectric matrix at one q-point with its ground state (8 atoms, 4 k-points, 900 empty bands, 150 eV screening cutoff): 25 s on 16 vCPUs (AMD EPYC).", "Our DFT code, DD-RSH-CAM single point (8 atoms, 75 k-points): 68 s on 16 vCPUs (AMD EPYC).", "Our DFT code, DD-RSH-CAM's screened stand-in single point with band energies (8 atoms, 75 k-points, bands at 4 k-points): 2.5 min on 16 vCPUs (AMD EPYC).", "Our DFT code, r²SCAN single point, 2 runs (8 atoms): 13 s (4×4×4 k-mesh) and 22 s (200 k-points) on 4 vCPUs.", "Our DFT code, r²SCAN single point with band energies, 3 runs (8 atoms): from 12 s (5×5×5 k-mesh, bands at 4 k-points) to 27 s (4×4×4 k-mesh, bands at 62 k-points) on 4 vCPUs (AMD EPYC), summing to 55 s.", "Our DFT code, HSE06 single point with band energies (8 atoms, 75 k-points, bands at 4 k-points): 96 s on 16 vCPUs (AMD EPYC).", "Our DFT code, r²SCAN DFPT Γ-point phonons, permittivity and Born charges with their ground state (8 atoms, 5×5×5 k-mesh, 8×8×8 k-mesh for the density and further k-points of its own for the field's response): 89 s on 16 vCPUs (AMD EPYC).", "pydefect, finite-size charge corrections, 13 runs: 2 to 4 s each on 4 vCPUs, summing to 28 s.", "Its runs, timed or not, include those on the perfect crystal, and the semilocal search for the defect's structures."]}}